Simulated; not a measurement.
{"formula": "VNiP2", "space_group": "Pnma", "property": "orbital make-up of the electronic states", "method": {"name": "r²SCAN, with Löwdin's projections of the states", "program": "our DFT code", "known_error": "In our tests on 61 crystals, our DFT code and VASP agreed within 0.05 eV on a centre and 1 point on a share nine times in ten, but another choice of orbitals often changes a share by 10 to 60% of itself, and typically moves a centre by 0.1 eV, or by 0.3 for an early metal's d and 0.7 for a metal's p."}, "notes": ["Our DFT code projects the states on free atoms' orbitals, made orthogonal by Löwdin's method, and our own script averages over energy, so counts and shares are approximate.", "A shell's centre is the mean energy of the middle 80% of its filled states, over all its element's atoms, and its marks are the means around their 10% and 90% points. Its count includes its share of the bonds, so a formally empty shell has one too.", "Energies are from the Fermi level, and states are counted down to −12 eV, or −17 for V 3d and P 3p. A shell may have gaps between its marks, so its centre is a mean and needn't be a level. Weight in a distant band can pull a mark far out, and the centre too.", "Densities of states are of both spins, and are converged to about 5%, except beside narrow peaks and in dips. Those at the Fermi level are averaged over about 0.1 eV, so beside a steep edge they take in its tail.", "The rest of the states lies in shells that aren't named, such as most elements' outer s, or in no orbital, as between the atoms. Most metals' empty p shells aren't projected on, so their neighbours' counts and shares take in part of that weight."], "structure": {"cell": {"a": 5.202, "b": 3.204, "c": 11.737}, "sites": [["V", "4c", 0.0117, 0.25, 0.1693], ["Ni", "4c", 0.0104, 0.25, 0.4126], ["P", "4c", 0.1524, 0.25, 0.6983], ["P", "4c", 0.1799, 0.25, 0.9634]], "relaxed_in": "r²SCAN", "starting_structure": "a calculated one from the Alexandria database"}, "values": {"filled_shells": {"V 3d": {"electrons_per_atom": 4.2, "centre_eV": -2.7, "lower_mark_eV": -7.0, "upper_mark_eV": -0.7}, "Ni 3d": {"electrons_per_atom": 8.8, "centre_eV": -3.03, "lower_mark_eV": -5.2, "upper_mark_eV": -1.5}, "P 3p": {"electrons_per_atom": 3.6, "centre_eV": -4.98, "lower_mark_eV": -8.3, "upper_mark_eV": -1.9}}, "states_at_the_fermi_level_per_eV_per_atom": 0.32, "mean_states_per_eV_per_atom_in_ranges_from_the_fermi_level": {"−1.5 to 0 eV": 0.48, "−0.3 to 0 eV": 0.31, "0 to 0.3 eV": 0.35, "0 to 1.5 eV": 0.63}, "shares_at_the_fermi_level_percent": {"V 3d": 48, "Ni 3d": 23, "P 3p": 22, "the rest": 7}, "states_at_the_fermi_level_per_eV_per_atom_of_its_element": {"V 3d": 0.62, "Ni 3d": 0.3, "P 3p": 0.14}}, "ground_state": {"method": "r²SCAN", "program": "our DFT code", "energy_above_hull_meV_per_atom": 5, "magnetic_order": "none"}, "notes_on_the_results": {"notes": ["Within 1.5 eV of the Fermi level the density of states, per eV and atom and averaged over about 0.1 eV, is highest (1.14) at +1.25 eV. Within 1.5 eV of the Fermi level it is lowest (0.28) at −0.40 eV."]}, "run_times": {"this_property": ["Our DFT code, r²SCAN single point with density of states (16 atoms, 231 k-points, 1,560-point k-mesh for the density of states): 43 s on 16 vCPUs (AMD EPYC)."]}}